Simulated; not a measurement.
{"formula": "Mg2Si", "space_group": "Fm-3m", "property": "relaxed structure and ground state", "method": {"name": "rev-vdW-DF2", "program": "VASP 6.6.1", "in_general": "The crystal is relaxed with density functional theory in VASP, a plane-wave PAW code, using rev-vdW-DF2, a nonlocal van der Waals functional, with spin. DFT starts from a learned potential's guess (PET-MAD or PET-OMat) where that lies near the starting structure, and from the starting structure too where the guess goes far. A few collinear magnetic orders are tried wherever a moment survives, and the relaxation keeps the starting symmetry unless such an order lowers it. All this is at 0 K, for perfectly ordered crystals, without zero-point energy, spin–orbit coupling or a Hubbard U. VASP gives the energies, forces and stresses, and our own optimiser moves the atoms and the cell, with the stress corrected for the finite cutoff."}, "values": {"volume_Å3_per_atom": 21.27, "density_g_per_cm3": 2.0, "formation_energy_eV_per_atom": -0.171, "band_gap_eV": 0.23, "least_direct_gap_eV": 1.89, "magnetic_order": "none"}, "structure": {"cell": {"a": 6.344}, "sites": [["Mg", "8c", 0.25, 0.25, 0.25], ["Si", "4a", 0, 0, 0]], "relaxed_in": "rev-vdW-DF2", "starting_structure": "a measured one from the Crystallography Open Database", "before_relaxation": {"space_group": "Fm-3m", "cell": {"a": 6.35}, "sites": [["Mg", "8c", 0.25, 0.25, 0.25], ["Si", "4a", 0, 0, 0]]}}, "measured": ["Measured at an unlisted temperature: a = 6.350 Å (Zeitschrift für Metallkunde 66, 605, 1975; COD 1537740). The relaxed volume is 0.3% smaller."], "notes_on_the_results": {"notes": ["Relaxed Mg₂Si: space group Fm-3m, 3 atoms in the primitive cell, 21.27 Å³ per atom, 2.00 g/cm³", "Neighbours: Mg has 4 Si at 2.75 Å and 6 Mg at 3.17 Å. Si has 8 Mg at 2.75 Å [cube].", "Formation energy: −0.171 eV per atom, from hcp Mg (space group P6_3/mmc) and Si (space group Fd-3m).", "Magnetism: no moments survive from a start with parallel spins.", "Band gap (rev-vdW-DF2): 0.23 eV, indirect, from Γ to X. The least direct gap is 1.89 eV, at Γ."]}, "run_times": {"this_calculation": ["VASP, rev-vdW-DF2 single point, 2 runs (3 atoms): 16 s (4×4×4 k-mesh, spin-polarised, light settings) and 18 s (7×7×7 k-mesh) on 16 vCPUs (AMD EPYC).", "The learned potential PET-OMat, finite-difference Hessian to precondition DFT's relaxation (3 atoms): 10 s on 4 vCPUs (AMD EPYC).", "VASP, rev-vdW-DF2 relaxation (3 atoms, 5×5×5 k-mesh, 3 steps): 29 s on 16 vCPUs (AMD EPYC).", "VASP, rev-vdW-DF2 single point with band energies (3 atoms, 7×7×7 k-mesh, bands at 101 k-points): 28 s on 16 vCPUs (AMD EPYC).", "Together these used 25 vCPU-minutes."]}}